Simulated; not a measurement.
{"material": "amorphous Si₀.₇Mg₀.₃O₁.₇ on monolayer MoS₂", "family": "amorphous insulators on monolayer channels", "design": {"channel": "MoS2", "host": "Si", "guest": "Mg", "share": 0.3, "nitrogen": 0}, "what": "one periodic stack of amorphous Si₀.₇Mg₀.₃O₁.₇ and monolayer MoS₂, with two interfaces", "formula": "Mg15Mo12H8O89S24Si35", "method": "A stack is periodic, with one perfect trigonal prismatic sheet of 12 formula units between the two faces of a film of the insulator. The film was melted and quenched alone by the learned potential PET-MAD, with every mass set to 25 u, and four hydrogens on each face, which extra anions balance (two H₂O in an oxide). Restraints kept it within 21 Å, the anions apart, and each hydrogen on an anion near its face. That potential, with D3's dispersion, laid the sheet on the film and set the stack's height. Then r²SCAN+rVV10 relaxed its atoms for up to about eight steps at Γ, and r²SCAN at one other k-point lined up the sheet and the film's middle by the potentials at their atoms. The insulator's edges are medians over 6 cells of the glass alone, which PET-MAD quenched and r²SCAN relaxed. They are from PBE0 with 1/ε∞ of exact exchange, in one snapshot of PET-MAD's zero-point and 300 K vibrations. The sheet is cut from the 2H crystal, as r²SCAN+rVV10 relaxes that. Its edges are the free sheet's in HSE06, each moved as spin–orbit coupling moves r²SCAN's. The code is our DFT code, but for the crystal, the spin–orbit shifts and the glass's ε∞, which are VASP's.", "check_against_measurements": {"summary": "This method failed its check, against 20 barriers for holes by photoemission on MoS₂ and WS₂ of one or more layers. A change of insulator was 1.31 eV off (root mean square), where 0.5 was allowed and predicting no change gives 1.28. The values were 1.0 eV off, and the worst, one each of TiO₂ and ZnO, 2.5 eV. Three changes of channel on silica were 0.95 eV off, against 0.57. Six conduction edges by internal photoemission were from 0.4 eV too low to 1.4 eV too high. These figures are from before hydrogen was tethered to the anions in the melt. The channel's gap, which the barrier for electrons subtracts, is unchecked, as are the density, the permittivity and the bonds.", "properties": {}}, "caveats": ["The barriers rest on the dipoles of the film's faces, which the potential and the assumed amount of hydrogen set, and the standard errors leave that out. The potential feels no long-range field, and nothing keeps a film unpolarised. So a stack's barriers are for the film's middle, between faces whose own can differ by 2 eV. An insulator that is grown on a sheet may meet it quite differently, and its screening of the sheet's gap isn't included.", "A stack has a gap if r²SCAN gives it over 0.3 eV at its one k-point. The others are averaged in, and the mean is unsound if they are the majority.", "By our own rule, a cell is partly crystallised if its cations' strongest Bragg peak is over half a perfect crystal's. Glassy ones have 0.15 to 0.4 of it, and some lie between.", "The hybrid's gaps of these glasses can miss those of real films by about 2 eV either way. Silica's is 9.9 eV against a measured 8.9 (Afanas'ev and Stesmans, 2000).", "The quick quench leaves defects in some films, such as molecules of water, or silicon with under four anions."], "against_photoemission": "This very pair wasn't compared. In the check's SiO₂ on monolayer MoS₂, the insulator's conduction edge over the channel's valence edge is 1.41 eV above one group's measured value. In the check's SiO₂ on multilayer MoS₂, the insulator's conduction edge over the channel's valence edge is 0.97 eV above one group's measured value. This design may miss by another amount.", "this_stack": {"electron_barrier_ev": 2.848, "hole_barrier_ev": 3.508, "r2scan_gap_at_one_k_point_ev": 2.11}, "mean_of_all_stacks": {"electron_barrier_ev": 2.945, "hole_barrier_ev": 3.411, "percent_with_a_gap": 100.0}, "partly_crystallised": false, "strongest_bragg_peak_of_the_cations": 0.199, "closest_pair_across_without_hydrogen": {"atoms": "S–O", "angstrom": 2.81}, "hydrogens_on_no_anion": 0, "oxygens_with_two_or_more_hydrogens": 1, "silicons_with_under_four_anions": 0, "quench_ps": 14.4, "structure_from_learned_potential": {"lattice_angstrom": [[11.0, 0.0, 0.0], [-5.5, 9.526, 0.0], [0.0, 0.0, 28.024]], "sites_fractional": [["Mo", 0.1824, 0.6908, 0.0531], ["S", 0.8484, 0.3577, 0.9975], ["S", 0.8467, 0.3582, 0.1085], ["Mo", 0.349, 0.0232, 0.0527], ["S", 0.0156, 0.6903, 0.9976], ["S", 0.0148, 0.69, 0.1084], ["Mo", 0.1835, 0.1912, 0.0522], ["S", 0.8488, 0.8575, 0.9974], ["S", 0.8476, 0.8562, 0.1079], ["Mo", 0.3486, 0.5247, 0.052], ["S", 0.0144, 0.1935, 0.9985], ["S", 0.0177, 0.1908, 0.1074], ["Mo", 0.5147, 0.857, 0.0526], ["S", 0.1809, 0.5244, 0.9974], ["S", 0.1836, 0.5251, 0.1087], ["Mo", 0.5152, 0.3576, 0.052], ["S", 0.1824, 0.0225, 0.9975], ["S", 0.1827, 0.0245, 0.1081], ["Mo", 0.6812, 0.6899, 0.0524], ["S", 0.3484, 0.3579, 0.9964], ["S", 0.3498, 0.3596, 0.107], ["Mo", 0.8479, 0.0234, 0.0529], ["S", 0.5157, 0.6914, 0.997], ["S", 0.5147, 0.6902, 0.1077], ["Mo", 0.6811, 0.1906, 0.0529], ["S", 0.3483, 0.8565, 0.9975], ["S", 0.3492, 0.8578, 0.1084], ["Mo", 0.8476, 0.5241, 0.0527], ["S", 0.515, 0.1895, 0.997], ["S", 0.5142, 0.1912, 0.1082], ["Mo", 0.0152, 0.8565, 0.0528], ["S", 0.6824, 0.5246, 0.9968], ["S", 0.6806, 0.5238, 0.1079], ["Mo", 0.0153, 0.3595, 0.0536], ["S", 0.6819, 0.0241, 0.9974], ["S", 0.6815, 0.0241, 0.1083], ["Si", 0.2458, 0.7877, 0.4599], ["O", 0.0814, 0.0813, 0.5257], ["O", 0.568, 0.3722, 0.227], ["Si", 0.9647, 0.8605, 0.7269], ["Si", 0.2917, 0.9585, 0.2576], ["O", 0.7869, 0.0096, 0.7715], ["O", 0.5281, 0.0362, 0.7432], ["O", 0.1751, 0.9186, 0.6042], ["O", 0.5514, 0.7812, 0.5998], ["Si", 0.7024, 0.9881, 0.8214], ["O", 0.0621, 0.5308, 0.2413], ["O", 0.6474, 0.6723, 0.6549], ["O", 0.3941, 0.4509, 0.4065], ["Mg", 0.24, 0.6622, 0.281], ["O", 0.586, 0.2385, 0.3267], ["Si", 0.6654, 0.3375, 0.4663], ["Mg", 0.528, 0.5039, 0.5081], ["O", 0.3871, 0.5708, 0.7878], ["O", 0.2868, 0.2683, 0.2043], ["Si", 0.9649, 0.3504, 0.2429], ["Mg", 0.6911, 0.3773, 0.2747], ["O", 0.3229, 0.3291, 0.5221], ["O", 0.3729, 0.9957, 0.6668], ["O", 0.9728, 0.2922, 0.1923], ["Si", 0.1525, 0.6096, 0.7049], ["O", 0.9357, 0.7244, 0.5091], ["O", 0.5267, 0.7181, 0.3836], ["O", 0.6872, 0.5426, 0.5545], ["O", 0.9824, 0.0139, 0.2114], ["O", 0.8087, 0.8091, 0.5764], ["O", 0.4664, 0.8144, 0.6961], ["Si", 0.2227, 0.1787, 0.4946], ["Si", 0.5466, 0.5924, 0.4044], ["O", 0.4179, 0.4458, 0.6897], ["O", 0.1704, 0.2807, 0.3553], ["O", 0.1237, 0.915, 0.2574], ["Si", 0.736, 0.6302, 0.7839], ["O", 0.0123, 0.265, 0.7503], ["Si", 0.958, 0.1007, 0.7649], ["O", 0.8889, 0.6337, 0.4121], ["Si", 0.9308, 0.6143, 0.4674], ["Si", 0.4256, 0.1929, 0.332], ["O", 0.5395, 0.8548, 0.8189], ["O", 0.0039, 0.8242, 0.6765], ["O", 0.0561, 0.8577, 0.7712], ["O", 0.3439, 0.4315, 0.6062], ["Si", 0.7472, 0.5227, 0.3798], ["Si", 0.2795, 0.4324, 0.5526], ["O", 0.3742, 0.7582, 0.448], ["Si", 0.2982, 0.8811, 0.3614], ["O", 0.816, 0.1072, 0.5834], ["Si", 0.9568, 0.0021, 0.8623], ["O", 0.1825, 0.7381, 0.3375], ["O", 0.8232, 0.4936, 0.3357], ["Si", 0.4842, 0.5714, 0.8308], ["O", 0.8615, 0.6272, 0.8123], ["Mg", 0.2814, 0.4162, 0.7395], ["O", 0.8211, 0.3074, 0.2696], ["O", 0.6472, 0.5807, 0.363], ["O", 0.6228, 0.1714, 0.4608], ["Si", 0.7815, 0.0852, 0.6412], ["Si", 0.4968, 0.9717, 0.6885], ["O", 0.0899, 0.6452, 0.4558], ["O", 0.4808, 0.4229, 0.8389], ["Mg", 0.4361, 0.6366, 0.657], ["O", 0.5504, 0.3725, 0.6364], ["O", 0.2457, 0.8873, 0.4153], ["O", 0.7893, 0.9454, 0.6507], ["O", 0.1317, 0.7434, 0.8389], ["O", 0.1854, 0.2198, 0.4432], ["Si", 0.9134, 0.3119, 0.7184], ["O", 0.025, 0.4193, 0.3491], ["O", 0.991, 0.0189, 0.7242], ["O", 0.4481, 0.6341, 0.8783], ["O", 0.3249, 0.0089, 0.3215], ["O", 0.4544, 0.9039, 0.3673], ["Mg", 0.3993, 0.7468, 0.7622], ["O", 0.6293, 0.0644, 0.6533], ["Si", 0.6294, 0.1701, 0.7764], ["O", 0.7121, 0.2594, 0.5551], ["O", 0.391, 0.5821, 0.5298], ["O", 0.5431, 0.2402, 0.7969], ["O", 0.9901, 0.4775, 0.7108], ["O", 0.5482, 0.3294, 0.5008], ["Si", 0.3931, 0.3482, 0.6435], ["Si", 0.6986, 0.8005, 0.619], ["Si", 0.5025, 0.8329, 0.4086], ["O", 0.3595, 0.2049, 0.382], ["Si", 0.406, 0.2614, 0.2336], ["Si", 0.0108, 0.7734, 0.8218], ["O", 0.8179, 0.1391, 0.4954], ["O", 0.2864, 0.0783, 0.4897], ["Mg", 0.1006, 0.225, 0.2112], ["Si", 0.0687, 0.7737, 0.6349], ["Si", 0.2777, 0.2906, 0.3959], ["O", 0.1167, 0.3719, 0.5516], ["Mg", 0.9844, 0.1823, 0.5389], ["O", 0.6388, 0.9472, 0.4367], ["O", 0.6219, 0.4793, 0.7589], ["O", 0.6198, 0.6211, 0.4549], ["O", 0.8286, 0.4534, 0.4819], ["O", 0.2495, 0.5416, 0.6936], ["Si", 0.3237, 0.0627, 0.6243], ["O", 0.0266, 0.1007, 0.8157], ["O", 0.9452, 0.6755, 0.5978], ["Mg", 0.1394, 0.9265, 0.5311], ["O", 0.8927, 0.2239, 0.6696], ["Mg", 0.6252, 0.5158, 0.6879], ["O", 0.3181, 0.8345, 0.248], ["Mg", 0.4637, 0.7817, 0.5397], ["O", 0.4234, 0.1282, 0.5796], ["Mg", 0.0203, 0.5842, 0.3662], ["Mg", 0.8093, 0.2887, 0.3415], ["O", 0.2064, 0.7006, 0.7527], ["Si", 0.7129, 0.1217, 0.5428], ["O", 0.6507, 0.6803, 0.8176], ["O", 0.9726, 0.8635, 0.8592], ["Si", 0.1424, 0.3901, 0.3248], ["Mg", 0.4477, 0.0755, 0.5147], ["O", 0.3854, 0.0985, 0.2281], ["O", 0.3672, 0.2542, 0.2917], ["O", 0.5633, 0.985, 0.5335], ["O", 0.6817, 0.1233, 0.8241], ["Si", 0.4783, 0.3415, 0.7891], ["O", 0.278, 0.5302, 0.3092], ["O", 0.1448, 0.695, 0.6571], ["O", 0.3328, 0.2815, 0.7645], ["O", 0.0362, 0.088, 0.9094], ["O", 0.767, 0.2716, 0.7447], ["O", 0.8028, 0.7353, 0.7383], ["O", 0.8133, 0.1968, 0.3982], ["O", 0.0594, 0.299, 0.2753], ["Mg", 0.5985, 0.3343, 0.5732], ["O", 0.2833, 0.1783, 0.6449], ["Si", 0.8334, 0.6807, 0.5601], ["O", 0.7929, 0.9701, 0.8638], ["O", 0.2696, 0.8473, 0.5129], ["O", 0.6578, 0.3857, 0.4123], ["Si", 0.7327, 0.1161, 0.4434], ["H", 0.0753, 0.5637, 0.2087], ["H", 0.9169, 0.961, 0.1863], ["H", 0.033, 0.9648, 0.2204], ["H", 0.0925, 0.9357, 0.2868], ["H", 0.5083, 0.7944, 0.8476], ["H", 0.1641, 0.7183, 0.8091], ["H", 0.099, 0.0638, 0.9253], ["H", 0.4896, 0.636, 0.9089]]}, "structure_after_r2scan": {"lattice_angstrom": [[11.0, 0.0, 0.0], [-5.5, 9.526, 0.0], [0.0, 0.0, 28.024]], "sites_fractional": [["Mo", 0.2205, 0.7292, 0.0522], ["S", 0.8872, 0.3955, 0.9966], ["S", 0.8858, 0.3967, 0.108], ["Mo", 0.3871, 0.0619, 0.0517], ["S", 0.0538, 0.7287, 0.9962], ["S", 0.0532, 0.7289, 0.1078], ["Mo", 0.2215, 0.2294, 0.0513], ["S", 0.885, 0.8941, 0.9966], ["S", 0.8855, 0.8939, 0.1072], ["Mo", 0.3862, 0.5618, 0.0518], ["S", 0.0532, 0.2318, 0.9972], ["S", 0.0565, 0.2282, 0.107], ["Mo", 0.5537, 0.896, 0.0519], ["S", 0.2188, 0.5618, 0.9966], ["S", 0.2208, 0.5628, 0.1084], ["Mo", 0.5535, 0.3954, 0.0515], ["S", 0.2201, 0.0615, 0.9959], ["S", 0.2205, 0.0624, 0.1073], ["Mo", 0.7189, 0.7272, 0.0519], ["S", 0.3874, 0.3963, 0.9955], ["S", 0.3877, 0.396, 0.107], ["Mo", 0.8867, 0.0622, 0.052], ["S", 0.5529, 0.7284, 0.9961], ["S", 0.5527, 0.7283, 0.1075], ["Mo", 0.7203, 0.229, 0.0522], ["S", 0.3868, 0.8949, 0.9962], ["S", 0.3875, 0.8963, 0.1078], ["Mo", 0.8863, 0.5622, 0.0518], ["S", 0.5542, 0.2285, 0.9961], ["S", 0.5528, 0.2287, 0.1077], ["Mo", 0.0533, 0.8952, 0.0518], ["S", 0.7201, 0.5619, 0.9958], ["S", 0.7192, 0.5611, 0.1077], ["Mo", 0.0533, 0.3964, 0.053], ["S", 0.7208, 0.0629, 0.9962], ["S", 0.7203, 0.0623, 0.108], ["Si", 0.236, 0.7782, 0.4591], ["O", 0.0721, 0.0687, 0.5259], ["O", 0.5638, 0.3684, 0.2271], ["Si", 0.9571, 0.8523, 0.7277], ["Si", 0.2876, 0.9546, 0.2574], ["O", 0.7763, 0.9978, 0.7717], ["O", 0.5179, 0.0264, 0.7435], ["O", 0.1645, 0.9063, 0.6042], ["O", 0.5399, 0.7689, 0.6005], ["Si", 0.6927, 0.9781, 0.8218], ["O", 0.0559, 0.5293, 0.2429], ["O", 0.6381, 0.6604, 0.6553], ["O", 0.3835, 0.4412, 0.4097], ["Mg", 0.2374, 0.6597, 0.2808], ["O", 0.5783, 0.2316, 0.3268], ["Si", 0.6572, 0.3266, 0.4662], ["Mg", 0.5174, 0.4916, 0.5072], ["O", 0.3777, 0.5617, 0.7879], ["O", 0.2854, 0.2722, 0.204], ["Si", 0.9602, 0.3481, 0.2435], ["Mg", 0.6854, 0.3709, 0.2748], ["O", 0.313, 0.3165, 0.522], ["O", 0.3627, 0.9853, 0.6669], ["O", 0.9678, 0.2911, 0.1928], ["Si", 0.1416, 0.5979, 0.7048], ["O", 0.9248, 0.7133, 0.5097], ["O", 0.5183, 0.7071, 0.3836], ["O", 0.6764, 0.5311, 0.5548], ["O", 0.9788, 0.0168, 0.2147], ["O", 0.7972, 0.7979, 0.5766], ["O", 0.4547, 0.8033, 0.6967], ["Si", 0.2127, 0.1663, 0.4943], ["Si", 0.5367, 0.5812, 0.4049], ["O", 0.4066, 0.4335, 0.6894], ["O", 0.163, 0.2762, 0.356], ["O", 0.1189, 0.908, 0.2556], ["Si", 0.7267, 0.6221, 0.784], ["O", 0.0002, 0.2542, 0.7507], ["Si", 0.9474, 0.0902, 0.7652], ["O", 0.8759, 0.6251, 0.4125], ["Si", 0.9197, 0.6047, 0.4672], ["Si", 0.4181, 0.188, 0.3318], ["O", 0.5292, 0.8457, 0.8195], ["O", 0.9968, 0.8143, 0.6775], ["O", 0.0476, 0.849, 0.7723], ["O", 0.3321, 0.4185, 0.6059], ["Si", 0.7364, 0.5117, 0.3797], ["Si", 0.2688, 0.4197, 0.5521], ["O", 0.361, 0.7446, 0.4466], ["Si", 0.2893, 0.8752, 0.3607], ["O", 0.805, 0.0953, 0.5835], ["Si", 0.9476, 0.9945, 0.8631], ["O", 0.1698, 0.7354, 0.336], ["O", 0.8151, 0.4874, 0.3355], ["Si", 0.4745, 0.5624, 0.8311], ["O", 0.8513, 0.6185, 0.8128], ["Mg", 0.2715, 0.4059, 0.7399], ["O", 0.8158, 0.3015, 0.2705], ["O", 0.6318, 0.5639, 0.3628], ["O", 0.6138, 0.1601, 0.4608], ["Si", 0.7707, 0.0732, 0.6413], ["Si", 0.4863, 0.9611, 0.6888], ["O", 0.0791, 0.6374, 0.4547], ["O", 0.4708, 0.4138, 0.8388], ["Mg", 0.4256, 0.6248, 0.6577], ["O", 0.5378, 0.3582, 0.6361], ["O", 0.2391, 0.881, 0.4151], ["O", 0.7779, 0.9334, 0.6512], ["O", 0.1199, 0.7332, 0.8408], ["O", 0.1737, 0.2071, 0.4432], ["Si", 0.9027, 0.3009, 0.7182], ["O", 0.0159, 0.4125, 0.3505], ["O", 0.9826, 0.0103, 0.7243], ["O", 0.4375, 0.6245, 0.8784], ["O", 0.319, 0.0047, 0.3212], ["O", 0.4425, 0.8904, 0.3659], ["Mg", 0.3878, 0.7374, 0.7631], ["O", 0.6187, 0.0528, 0.6535], ["Si", 0.6198, 0.1603, 0.7766], ["O", 0.7007, 0.2467, 0.5542], ["O", 0.3807, 0.5699, 0.5296], ["O", 0.535, 0.232, 0.797], ["O", 0.9787, 0.4663, 0.7102], ["O", 0.5388, 0.3181, 0.5003], ["Si", 0.3809, 0.3355, 0.6432], ["Si", 0.6874, 0.7884, 0.6195], ["Si", 0.4904, 0.8204, 0.4077], ["O", 0.3516, 0.1988, 0.3819], ["Si", 0.4011, 0.2598, 0.2334], ["Si", 0.0004, 0.7647, 0.8228], ["O", 0.8059, 0.124, 0.4954], ["O", 0.2775, 0.0669, 0.4892], ["Mg", 0.0982, 0.2259, 0.211], ["Si", 0.0582, 0.7626, 0.6354], ["Si", 0.2679, 0.2819, 0.3965], ["O", 0.1057, 0.3583, 0.551], ["Mg", 0.9732, 0.1683, 0.5383], ["O", 0.6253, 0.9348, 0.4364], ["O", 0.6122, 0.471, 0.759], ["O", 0.6143, 0.6114, 0.4548], ["O", 0.8201, 0.4432, 0.4818], ["O", 0.2383, 0.5292, 0.6937], ["Si", 0.3128, 0.0508, 0.6243], ["O", 0.0164, 0.0908, 0.8158], ["O", 0.9327, 0.6641, 0.5988], ["Mg", 0.1306, 0.9155, 0.5309], ["O", 0.8822, 0.2121, 0.6697], ["Mg", 0.6134, 0.5013, 0.6875], ["O", 0.3211, 0.8345, 0.2493], ["Mg", 0.4519, 0.7693, 0.5401], ["O", 0.4115, 0.1156, 0.5793], ["Mg", 0.011, 0.5787, 0.365], ["Mg", 0.8019, 0.2799, 0.3421], ["O", 0.1945, 0.6887, 0.7527], ["Si", 0.702, 0.1088, 0.5427], ["O", 0.6408, 0.6714, 0.8178], ["O", 0.9631, 0.8557, 0.8599], ["Si", 0.136, 0.3874, 0.3262], ["Mg", 0.4393, 0.0654, 0.5142], ["O", 0.3762, 0.0953, 0.2279], ["O", 0.3628, 0.2525, 0.2918], ["O", 0.5519, 0.9723, 0.534], ["O", 0.6729, 0.114, 0.8241], ["Si", 0.4692, 0.3325, 0.7893], ["O", 0.2719, 0.5303, 0.3129], ["O", 0.1348, 0.6835, 0.6569], ["O", 0.3232, 0.2711, 0.7646], ["O", 0.0266, 0.0839, 0.9096], ["O", 0.7562, 0.2613, 0.7443], ["O", 0.7946, 0.7288, 0.739], ["O", 0.8042, 0.1837, 0.3981], ["O", 0.0581, 0.301, 0.2757], ["Mg", 0.5878, 0.3227, 0.5728], ["O", 0.2711, 0.1655, 0.6447], ["Si", 0.8222, 0.6696, 0.5605], ["O", 0.7834, 0.9613, 0.8642], ["O", 0.2599, 0.8358, 0.5125], ["O", 0.6513, 0.3734, 0.4119], ["Si", 0.722, 0.103, 0.4432], ["H", 0.0628, 0.5638, 0.2107], ["H", 0.9124, 0.9615, 0.1901], ["H", 0.0288, 0.9676, 0.2245], ["H", 0.0662, 0.8689, 0.2843], ["H", 0.4971, 0.7865, 0.8484], ["H", 0.1514, 0.705, 0.8119], ["H", 0.1043, 0.0761, 0.922], ["H", 0.4804, 0.629, 0.9089]]}, "definitions": "The barrier for holes is the channel's valence edge less the insulator's, and that for electrons is the insulator's conduction edge less the channel's. By our own rule, the glass's valence edge passes over one filled level for every 20 anions, which in oxides usually puts it 0.2 to 0.7 eV under the highest, and with nitrogen can put it further. Its conduction edge passes over up to as many empty levels that are spread over fewer than ten atoms.", "run_times": ["r²SCAN and HSE06 on the channel in our DFT code, 2 runs (3 to 12 atoms): 8 to 30 s each on 16 vCPUs (AMD EPYC, Intel Xeon).", "melt, quench and vibrations of the glass with PET-MAD, 6 runs (119 atoms): 2,478 to 2,575 s each on 4 vCPUs (AMD EPYC).", "r²SCAN relaxation of the glass in our DFT code, 6 runs (119 atoms): 84 to 289 s each on 16 vCPUs (AMD EPYC).", "levels of the glass in our DFT code, once with HSE06 and twice with dielectric-dependent PBE0, 6 runs (119 atoms): 257 to 471 s each on 16 vCPUs (AMD EPYC, Intel Xeon).", "melt and quench of the film with PET-MAD, 16 runs (147 atoms): 1,114 to 2,959 s each on 4 vCPUs (AMD EPYC, Intel Xeon).", "relaxation of the sheet on the film with PET-MAD and D3, 16 runs (183 atoms): 528 to 905 s each on 4 vCPUs (AMD EPYC).", "r²SCAN+rVV10 relaxation of the stack in our DFT code, 16 runs (183 atoms): 61 to 139 s each on 16 vCPUs (AMD EPYC)."]}